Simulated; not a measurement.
{"series": "Core levels after a step on α-cristobalite SiO₂(101) with 4.9 single silanols per nm²: first SnCl₄ binds at O–H and loses Cl as HCl; then H₂O replaces the grafted group's Cl with OH, releasing HCl (three times); and in this step HfL₄ binds at the grafted group's O–H and loses L as HL", "what_changes": "the ligand L", "about": "These values are gathered from the members' own records, and the series may have further members that aren't given here. A pair of members is compared in the methods that have both. The methods disagree on it if two put it in opposite orders, each by more than any stated margin, and it's otherwise too close to tell if one is within that margin. Signs are counted likewise. A percentage is null where the mean size is within the margin. Agreement between methods doesn't show that they're right.", "quantities": [{"quantity": "Sn 3d5/2 binding energy from the clean face's vacuum level, in eV", "methods_and_checks": ["Plane-wave PAW DFT in VASP 6.6.1, as the difference of total energies with and without a core hole, corrected on a surface for the hole's periodic images. Each functional takes the same structure, which r²SCAN+rVV10 in our DFT code relaxed, mostly from a learned potential's proposal. Each element's binding energies are tied to one measured line, so the functionals' agreement on their size shows little, and it's their changes between members that test them. The runs have a frozen core, and on our test molecules r²SCAN's 2p shifts of Al, Si, P and S were on average 6 to 7% larger than all-electron PySCF's, by up to 0.6 eV, and some metals' were off by as large a share or more. A small shift whose initial- and final-state parts nearly cancel can be off by a larger one. A member with unlike atoms of an element gives the sort that its note names. Unless the quantity names an element, that atom can be of another element from one member to the next, as the one that binds comes first. Outside metals each face has its own zero, its vacuum level, so a change of binding energy between faces includes that of their potentials, and spectra wouldn't show it as it stands. Members can differ in their site and coverage, and their own records have the known errors."], "members": [{"member": "Cl", "note": "3d5/2 of Sn in Cl3H3HfO3Sn, bonded to 3 O, and to 2 O of the surface; its sort is unchecked against measurements", "r²SCAN": 493.67, "HSE06": 493.84, "PBEsol": 493.39}, {"member": "NMe₂", "note": "3d5/2 of Sn in C6H21HfN3O3Sn, bonded to 3 O and N, and to 2 O of the surface; its own record has a doubt; its sort is unchecked against measurements", "r²SCAN": 492.37, "HSE06": 492.55, "PBEsol": 492.12}], "agreement": {"margin": 0.1, "all methods": {"on_each_member's_sign": {"agree": 2, "disagree": 0}, "on_each_pair's_order": {"agree": 1, "disagree": 0}}, "HSE06 against r²SCAN": {"on_each_member's_sign": {"agree": 2, "disagree": 0}, "on_each_pair's_order": {"agree": 1, "disagree": 0}, "mean_difference": 0.175, "mean_absolute_difference_as_percent_of_the_mean_size": 0.0, "mean_absolute_difference_in_changes_between_members_as_percent_of_their_mean_size": 0.8}, "PBEsol against r²SCAN": {"on_each_member's_sign": {"agree": 2, "disagree": 0}, "on_each_pair's_order": {"agree": 1, "disagree": 0}, "mean_difference": -0.265, "mean_absolute_difference_as_percent_of_the_mean_size": 0.1, "mean_absolute_difference_in_changes_between_members_as_percent_of_their_mean_size": 2.3}}}, {"quantity": "Hf 4f7/2 binding energy from the clean face's vacuum level, in eV", "methods_and_checks": ["Plane-wave PAW DFT in VASP 6.6.1, as the difference of total energies with and without a core hole, corrected on a surface for the hole's periodic images. Each functional takes the same structure, which r²SCAN+rVV10 in our DFT code relaxed, mostly from a learned potential's proposal. Each element's binding energies are tied to one measured line, so the functionals' agreement on their size shows little, and it's their changes between members that test them. The runs have a frozen core, and on our test molecules r²SCAN's 2p shifts of Al, Si, P and S were on average 6 to 7% larger than all-electron PySCF's, by up to 0.6 eV, and some metals' were off by as large a share or more. A small shift whose initial- and final-state parts nearly cancel can be off by a larger one. A member with unlike atoms of an element gives the sort that its note names. Unless the quantity names an element, that atom can be of another element from one member to the next, as the one that binds comes first. Outside metals each face has its own zero, its vacuum level, so a change of binding energy between faces includes that of their potentials, and spectra wouldn't show it as it stands. Members can differ in their site and coverage, and their own records have the known errors."], "members": [{"member": "Cl", "note": "4f7/2 of Hf in Cl3H3HfO3Sn, bonded to 2 O and 3 Cl; its sort is unchecked against measurements", "r²SCAN": 23.66, "HSE06": 23.67, "PBEsol": 23.21}, {"member": "NMe₂", "note": "4f7/2 of Hf in C6H21HfN3O3Sn, bonded to 3 N and O, and to 2 O of the surface; its own record has a doubt; its sort is unchecked against measurements", "r²SCAN": 21.79, "HSE06": 21.81, "PBEsol": 21.45}], "agreement": {"margin": 0.1, "all methods": {"on_each_member's_sign": {"agree": 2, "disagree": 0}, "on_each_pair's_order": {"agree": 1, "disagree": 0}}, "HSE06 against r²SCAN": {"on_each_member's_sign": {"agree": 2, "disagree": 0}, "on_each_pair's_order": {"agree": 1, "disagree": 0}, "mean_difference": 0.015, "mean_absolute_difference_as_percent_of_the_mean_size": 0.1, "mean_absolute_difference_in_changes_between_members_as_percent_of_their_mean_size": 0.5}, "PBEsol against r²SCAN": {"on_each_member's_sign": {"agree": 2, "disagree": 0}, "on_each_pair's_order": {"agree": 1, "disagree": 0}, "mean_difference": -0.395, "mean_absolute_difference_as_percent_of_the_mean_size": 1.7, "mean_absolute_difference_in_changes_between_members_as_percent_of_their_mean_size": 5.9}}}, {"quantity": "O 1s binding energy from the clean face's vacuum level, in eV", "methods_and_checks": ["Plane-wave PAW DFT in VASP 6.6.1, as the difference of total energies with and without a core hole, corrected on a surface for the hole's periodic images. Each functional takes the same structure, which r²SCAN+rVV10 in our DFT code relaxed, mostly from a learned potential's proposal. Each element's binding energies are tied to one measured line, so the functionals' agreement on their size shows little, and it's their changes between members that test them. The runs have a frozen core, and on our test molecules r²SCAN's 2p shifts of Al, Si, P and S were on average 6 to 7% larger than all-electron PySCF's, by up to 0.6 eV, and some metals' were off by as large a share or more. A small shift whose initial- and final-state parts nearly cancel can be off by a larger one. A member with unlike atoms of an element gives the sort that its note names. Unless the quantity names an element, that atom can be of another element from one member to the next, as the one that binds comes first. Outside metals each face has its own zero, its vacuum level, so a change of binding energy between faces includes that of their potentials, and spectra wouldn't show it as it stands. Members can differ in their site and coverage, and their own records have the known errors."], "members": [{"member": "Cl", "note": "1s of O in Cl3H3HfO3Sn, bonded to H, Hf and Sn; its sort is unchecked against measurements", "r²SCAN": 538.38, "HSE06": 538.39, "PBEsol": 538.31}, {"member": "NMe₂", "note": "1s of O in C6H21HfN3O3Sn, bonded to H and Sn; the mean of 1 at 536.90 and 1 at 537.28 in r²SCAN; its own record has a doubt; its sort is unchecked against measurements", "r²SCAN": 537.09, "HSE06": 537.08, "PBEsol": 537.08}], "agreement": {"margin": 0.1, "all methods": {"on_each_member's_sign": {"agree": 2, "disagree": 0}, "on_each_pair's_order": {"agree": 1, "disagree": 0}}, "HSE06 against r²SCAN": {"on_each_member's_sign": {"agree": 2, "disagree": 0}, "on_each_pair's_order": {"agree": 1, "disagree": 0}, "mean_difference": 0.0, "mean_absolute_difference_as_percent_of_the_mean_size": 0.0, "mean_absolute_difference_in_changes_between_members_as_percent_of_their_mean_size": 1.6}, "PBEsol against r²SCAN": {"on_each_member's_sign": {"agree": 2, "disagree": 0}, "on_each_pair's_order": {"agree": 1, "disagree": 0}, "mean_difference": -0.04, "mean_absolute_difference_as_percent_of_the_mean_size": 0.0, "mean_absolute_difference_in_changes_between_members_as_percent_of_their_mean_size": 4.7}}}, {"quantity": "shift from the substrate's own line, of a surface atom that the species has changed, in eV", "methods_and_checks": ["Plane-wave PAW DFT in VASP 6.6.1, as the difference of total energies with and without a core hole, corrected on a surface for the hole's periodic images. Each functional takes the same structure, which r²SCAN+rVV10 in our DFT code relaxed, mostly from a learned potential's proposal. Each element's binding energies are tied to one measured line, so the functionals' agreement on their size shows little, and it's their changes between members that test them. The runs have a frozen core, and on our test molecules r²SCAN's 2p shifts of Al, Si, P and S were on average 6 to 7% larger than all-electron PySCF's, by up to 0.6 eV, and some metals' were off by as large a share or more. A small shift whose initial- and final-state parts nearly cancel can be off by a larger one. A member with unlike atoms of an element gives the sort that its note names. Unless the quantity names an element, that atom can be of another element from one member to the next, as the one that binds comes first. Outside metals each face has its own zero, its vacuum level, so a change of binding energy between faces includes that of their potentials, and spectra wouldn't show it as it stands. Members can differ in their site and coverage, and their own records have the known errors."], "members": [{"member": "Cl", "note": "1s of surface O bonded to Si, and to Sn of the species; its sort is unchecked against measurements", "r²SCAN": -0.67, "HSE06": -0.65, "PBEsol": -0.66}, {"member": "NMe₂", "note": "1s of surface O bonded to Si, and to Sn of the species; its own record has a doubt; its sort is unchecked against measurements", "r²SCAN": -1.52, "HSE06": -1.52, "PBEsol": -1.49}], "agreement": {"margin": 0.1, "all methods": {"on_each_member's_sign": {"agree": 2, "disagree": 0}, "on_each_pair's_order": {"agree": 1, "disagree": 0}}, "HSE06 against r²SCAN": {"on_each_member's_sign": {"agree": 2, "disagree": 0}, "on_each_pair's_order": {"agree": 1, "disagree": 0}, "mean_difference": 0.01, "mean_absolute_difference_as_percent_of_the_mean_size": 0.9, "mean_absolute_difference_in_changes_between_members_as_percent_of_their_mean_size": 2.4}, "PBEsol against r²SCAN": {"on_each_member's_sign": {"agree": 2, "disagree": 0}, "on_each_pair's_order": {"agree": 1, "disagree": 0}, "mean_difference": 0.02, "mean_absolute_difference_as_percent_of_the_mean_size": 1.8, "mean_absolute_difference_in_changes_between_members_as_percent_of_their_mean_size": 2.4}}}]}